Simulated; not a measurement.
{"formula": "LaPdO3", "space_group": "R-3c", "property": "a calculation that gave no result", "of": {"calculation": "the spins' linear response", "settings": {"transition": "Curie", "functional": "r2SCAN"}}, "method": {"name": "the spins' linear response, for the crystal as relaxed in r²SCAN", "program": "dft"}, "notes": ["The remaining notes are on the crystal's structure and ground state.", "Without a U, r²SCAN can turn an insulating oxide or halide with moments into a metal.", "r²SCAN can give a metal moments that are too large, or that the real one lacks, and can choose the wrong order."], "caution": "The crystal's structure or ground state is in some doubt; see the notes after the results.", "structure": {"cell": {"a": 5.794, "c": 13.262}, "sites": [["La", "6a", 0, 0, 0.25], ["Pd", "6b", 0, 0, 0], ["O", "18e", 0.4116, 0, 0.25]], "relaxed_in": "r²SCAN", "starting_structure": "a calculated one from the Alexandria database"}, "ground_state": {"method": "r²SCAN", "program": "dft", "energy_above_hull_meV_per_atom": 62, "magnetic_order": "ferromagnetic", "kind_of_order_is_decided_in_this_method": false}, "notes_on_the_results": {"notes": ["The calculation in r²SCAN gave no ordering temperature. In this calculation the moments die, so there is nothing to couple.", "The remaining notes are on the crystal's structure and ground state.", "Another structure of this formula, a measured one (COD 4123966) in space group Pnma, lies 20 meV per atom below the crystal.", "The magnetic order is undecided, since the lowest states are too close to rank with confidence."]}, "run_times": {"this_calculation": ["r²SCAN single point (10 atoms, 5×5×5 k-mesh, spin-polarised, light settings): 5 s on 4 vCPUs (AMD EPYC)."]}}